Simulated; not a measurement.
{"formula": "ScAlV2O6", "space_group": "P1", "property": "magnetic ground state among collinear orders", "method": {"name": "r²SCAN+U (U = 1 eV on V)", "program": "dft", "known_error": "On oxides and halides with a U in our tests, it told rightly whether a magnet has a net moment or is an antiferromagnet in 158 of 184, missed measured ordered moments by 0.3 μB on average, and gave an order to 10 of 11 that really have none. Its competing phases and elements may have used one too. Put on one zero, their energies agreed within 0.13 meV per atom in nine of ten, but about one magnetic run in fifty ended in another state."}, "notes": ["The moments are spins alone, and a site's is that within a sphere whose radius is about 0.4 of its atom's shortest bond.", "A label such as V2 counts that element's sites, in the structure's order.", "In our tests on oxides, the gap in r²SCAN with a U missed measured ones by 0.5 eV on average, and was about as often too wide as too narrow.", "With a U, an order of the d orbitals can distort a crystal far more than it really does."], "caution": "Some of these results are doubtful; see the notes after them.", "structure": {"cell": {"a": 5.037, "b": 5.049, "c": 5.399, "alpha": 63.01, "beta": 62.3, "gamma": 60.69}, "sites": [["Sc", "1a", 0, 0, 0], ["Al", "1a", 0.5159, 0.5048, 0.4778], ["V", "1a", 0.2099, 0.1982, 0.3827], ["V", "1a", 0.718, 0.703, 0.8681], ["O", "1a", 0.1291, 0.4219, 0.6693], ["O", "1a", 0.3244, 0.9002, 0.1849], ["O", "1a", 0.4289, 0.7839, 0.6702], ["O", "1a", 0.5937, 0.3142, 0.1909], ["O", "1a", 0.7968, 0.1314, 0.6624], ["O", "1a", 0.8997, 0.5985, 0.1836]], "relaxed_in": "r²SCAN+U (U = 1 eV on V)", "starting_structure": "a calculated one from the Alexandria database"}, "values": {"magnetic_order": "ferromagnetic", "kind_of_order_is_decided_in_this_method": true, "net_moment_μB_per_formula_unit": 4.0, "magnetisation_T": 0.46, "site_moments_μB": {"V2": 1.54, "V1": 1.5}, "list_of_orders": [{"order": "parallel spins", "energy_meV_per_magnetic_atom": 0}, {"order": "spins opposed in 1/3 of the V–V pairs at 3.68 Å, 1/3 at 3.74 Å and 1/3 at 5.43 Å", "energy_meV_per_magnetic_atom": 4.8}, {"order": "spins opposed in 1/3 of the V–V pairs at 3.68 Å, 1/3 at 3.74 Å and 2/3 at 5.43 Å", "energy_meV_per_magnetic_atom": 5.2}, {"order": "spins opposed in 1/3 of the V–V pairs at 3.68 Å, 2/3 at 3.74 Å and 1/3 at 5.43 Å", "energy_meV_per_magnetic_atom": 7.2}, {"order": "spins opposed in all of the V–V pairs at 3.68 Å, none at 3.74 Å and all at 5.43 Å", "energy_meV_per_magnetic_atom": 16.2}]}, "ground_state": {"method": "r²SCAN+U", "program": "dft", "energy_above_hull_meV_per_atom": 51}, "notes_on_the_results": {"notes": ["By their coarse meshes of k-points, the list's energies can be several meV off.", "The crystal's relaxation began in space group R3 with 10 atoms in the primitive cell, and didn't keep that symmetry.", "This is the lowest state found from ten collinear starts. The list's distances and energies, per V, are from rougher runs with fewer k-points, on the structure to which parallel spins first relaxed. With the two compared states relaxed and with the full k-points, the best other state of short period lies 5.2 meV per V higher. An order that turns over less often, as with two layers up and two down, lies closer to parallel spins, at +2.3 meV per V with the full k-points, but isn't counted as the best other state. At least one more order whose period is longer than the shortest in its direction lies closer too, and isn't counted either. The list leaves out further states, from +8.4 up.", "Parallel spins gain 15.8 meV per V by a distortion that changes the crystal's symmetry, to which an opposed order led, and the comparison allows for that.", "The electrons with a U may settle in several states, and this is the lowest that a search found in this cell. The orbitals with a U have less symmetry than the starting structure, and the atoms were free to follow."]}}